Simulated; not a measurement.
{"material": "Fm-3m MgO(100) on Pm-3m RuAl(100)", "what": "A dielectric film's permittivity, and the inverse capacitance of its ideal interface, calculated in r²SCAN+rVV10", "check_against_measurements": "The interface capacitance from this method failed its check against measurements, so it is only an ideal, abrupt interface's and shouldn't be taken for a real device's. On six measured capacitors it did worse than guessing, being about 60 m²/F too low for two of amorphous Al₂O₃, for which sapphire stood in, and from 7 too low to 9 too high for the others. The permittivities were far better than guessing, but also missed the bars that were set beforehand: the static one through a few crystals with soft modes, and the electronic one narrowly.", "cell": {"method": "Both lattices are from r²SCAN+rVV10 in VASP, and the electrode is strained to fit the film. This is the pair's smallest fit, whose faces needn't be those that would grow. The learned potential PET-MAD, with D3's dispersion, relaxed 32 placings and chose the endings and how the two lie. r²SCAN+rVV10 in our DFT code then relaxed the stack to 0.01 eV/Å, within any symmetry that it nearly had, and with the electrode's last 3 Å held where that potential left it. The DFT runs have no spin. It wasn't searched for unstable modes, and nothing tests whether the two would react.", "film": {"bulk_lattice_lengths_A": [4.185, 4.185, 4.185], "atoms": 22, "thickness_between_outer_atoms_A": 21.1, "plane_at_the_interface_before_relaxing": "1 Mg and 1 O"}, "electrode": {"bulk_lattice_lengths_A": [2.979, 2.979, 2.979], "atoms": 8, "thickness_between_outer_atoms_A": 10.2, "plane_at_the_interface_before_relaxing": "1 Ru", "strain_in_the_plane": "−0.7% and −0.7%"}, "shortest_distance_across": "2.22 Å, from the electrode's Ru to the film's O"}, "definitions": "The permittivity is along the film's normal. For a film of thickness t, 1/C per area is t/(ε ε₀) plus this one interface's inverse capacitance, and a capacitor's other interface adds its own. t counts from where the film would begin if all its atoms had the density of its middle, and each Å by which that plane is moved into the film adds 11.29/ε m²/F. A negative value only means that the film acts thinner than t. The added oxide thickness is the same quantity in Å of SiO₂. The electrode's imperfect screening is included. A small part of that, the Fermi level's rise within its bands, was worked out from its levels outside the program. Here t counts from 1.13 Å above the electrode's highest atom. Our DFT code's own output counts t from the input's dielectric_boundary, midway between the two sides, and lacks that small part, so it prints another value.", "with_relaxed_ions": {"method": "r²SCAN+rVV10, on 9×9 k-points with 0.15 eV of Gaussian smearing. A charged sheet over the film draws in 3×10¹² electrons per cm², and the values come from a straight line through the potential's change in the film. The ions relax in its field, at 0 K, with the film free along its normal and in shear but clamped in its plane. Constant forces cancel those that the first relaxation left.", "program": "Our DFT code (PAW, 500 eV)", "known_error": "The permittivity was a median of 4% from measurements at room temperature, on 39 crystals, but four of the five measured above 30 came out 18 to 110% too high. The inverse capacitance failed its check, and in trials on about 40 stacks a thicker film, a tighter relaxation or an electrode's finer k-mesh moved it by up to 0.8 m²/F, but for one that then fell into another structure.", "errors_from_the_lines_bend_and_any_leak_alone": {"permittivity": 0.008, "inverse_capacitance_m2_per_F": 0.01}, "static_permittivity": 9.85, "inverse_interface_capacitance_m2_per_F": -0.4, "added_oxide_thickness_A": -0.1}, "with_frozen_ions": {"method": "r²SCAN+rVV10, on 9×9 k-points with 0.15 eV of Gaussian smearing. A charged sheet over the film draws in 3×10¹² electrons per cm², and the values come from a straight line through the potential's change in the film. The ions are frozen.", "program": "Our DFT code (PAW, 500 eV)", "known_error": "The permittivity was 5% too high on average, against 36 measured crystals. This inverse capacitance wasn't compared with measurements. A k-mesh twice as fine moved it by up to 0.3 m²/F on ten electrodes. VASP repeated it within 0.5 on five of the six stacks that had a value in both codes.", "errors_from_the_lines_bend_and_any_leak_alone": {"permittivity": 0.001, "inverse_capacitance_m2_per_F": 0.02}, "electronic_permittivity": 3.02, "inverse_interface_capacitance_m2_per_F": -0.6, "added_oxide_thickness_A": -0.2}, "bulk_crystal": {"method": "The dielectric response of the film's bulk crystal in r²SCAN+rVV10, along the film's normal, at 0 K and in a fixed cell", "program": "our DFT code", "known_error": "Against measurements, the electronic value was 5% too high on average (41 crystals). The static one was a median of 5% off (43), but up to 60% too high where a mode is soft, and over three times too high in rutile.", "pressure_at_this_lattice_GPa": 1.3, "static_permittivity": 9.38, "electronic_permittivity": 3.01}, "structure": {"about": "As relaxed above. The first 22 atoms are the film's.", "cell_in_the_plane_A": [[2.959, 0.0], [0.0, 2.959]], "symbols": "Mg O Mg O Mg O Mg O Mg O Mg O Mg O Mg O Mg O Mg O Mg O Al Ru Al Ru Al Ru Al Ru", "positions_A": "2.96 2.96 39.42; 1.48 1.48 39.47; 1.48 1.48 37.34; 2.96 2.96 37.34; 2.96 2.96 35.24; 1.48 1.48 35.24; 1.48 1.48 33.14; 0.00 0.00 33.14; 2.96 2.96 31.04; 1.48 1.48 31.04; 1.48 1.48 28.94; 0.00 2.96 28.94; 0.00 0.00 26.83; 1.48 1.48 26.83; 1.48 1.48 24.73; 2.96 0.00 24.73; 0.00 0.00 22.63; 1.48 1.48 22.63; 1.48 1.48 20.53; 0.00 0.00 20.52; 0.00 2.96 18.38; 1.48 1.48 18.46; 0.00 2.96 6.00; 1.48 1.48 7.28; 0.00 2.96 8.84; 1.48 1.48 10.33; 0.00 2.96 11.80; 1.48 1.48 13.33; 0.00 0.00 14.80; 1.48 1.48 16.24"}, "run_times": ["structure search with the learned potential PET-MAD and D3 (30 atoms): 84 s on 16 vCPUs (Intel Xeon).", "r²SCAN+rVV10 relaxation of the stack in our DFT code (30 atoms): 25 s on 16 vCPUs (AMD EPYC).", "r²SCAN+rVV10 gating of the stack with frozen ions in our DFT code (30 atoms): 38 s on 16 vCPUs (AMD EPYC).", "r²SCAN+rVV10 gating of the stack with relaxed ions in our DFT code (30 atoms): 128 s on 16 vCPUs (AMD EPYC).", "r²SCAN+rVV10 dielectric response of the bulk crystal in our DFT code (2 atoms): 12 s on 16 vCPUs (AMD EPYC)."]}